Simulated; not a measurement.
{"material": "Si₀.₉₆₈₇₅Sn₀.₀₃₁₂₅/Si₀.₈₇₅Ge₀.₁₂₅ on Si(001)", "family": "junctions of silicon, germanium and tin", "design": {"substrate": "Si", "face": "001", "first": "Si0.96875Sn0.03125", "second": "Si0.875Ge0.125"}, "junction": "Si₀.₉₆₈₇₅Sn₀.₀₃₁₂₅/Si₀.₈₇₅Ge₀.₁₂₅ on Si(001)", "substrate": "Si", "face": "001", "method": "VASP. Each layer is strained to the substrate's lattice and relaxed in r²SCAN+rVV10. Its band edges are HSE06's, plus the shift that spin–orbit coupling gives the valence edge in r²SCAN. A superlattice of the two, relaxed in r²SCAN, lines them up. An alloy's conduction edge is the centre of its lowest unfolded valley. Its valence edge comes from the centre of its cell's three top levels, split again by the standard three-band formula, with its parents' calculated splitting under this strain and the cell's own strength of spin–orbit coupling.", "check_against_measurements": {"summary": "Against 19 measured junctions on (001), the barrier for holes missed by 0.10 eV on average, which passed narrowly. Most were measured by only one laboratory each, 17 have pure silicon as one side, and only three differ in tin, by up to 10%. The four barriers for electrons all join silicon to alloys with at most 35% germanium, so those in germanium-rich or tin alloys are unchecked, as are junctions of germanium with its tin alloys, the (110) face and the gaps.", "properties": {"barrier for holes": {"bar": "met", "least_change_taken_as_resolved": "0.2 eV"}, "barrier for electrons": {"bar": "missed, with only four measured junctions against the six needed, though those were 0.05 eV off on average", "least_change_taken_as_resolved": "0.2 eV"}}}, "limits": "The atoms are at rest and the interfaces abrupt. Each layer is taken as coherent and uniform, whether or not it could be grown so. This method's gaps are mostly too small, by up to about 0.3 eV in cubic III–V compounds, 0.5 in cubic II–VI ones and 0.9 in ZnO, so it can close a narrow gap that is really open. Against the centre of the top levels in cells of 256 atoms, in r²SCAN without spin–orbit coupling, an alloy's valence edge was mostly within 0.04 eV, but up to 0.12 too low in alloys of very unlike anions, whose highest, partly localised level lay up to 0.18 above it. The small cell also mixes the valleys, so the conduction edge can lie 0.3 eV above the cell's lowest level, and is then uncertain by about 0.1.", "definition": "A barrier is the step in energy that a carrier meets in passing from the first layer into the second, as the mean of the superlattice's two interfaces. For electrons it is the second layer's conduction edge less the first's, and for holes the first layer's valence edge less the second's.", "barriers_eV": {"HSE06": {"electrons": 0.044, "holes": 0.003}, "HSE06 with spin–orbit coupling": {"electrons": 0.044, "holes": 0.007}}, "alignment_as_calculated": "of type I, with both carriers in the first layer, though its smaller barrier is near enough to zero for the method's error to change the type", "first_layer": {"material": "Si0.96875Sn0.03125", "cell": "one special quasirandom structure of 32 atoms", "unstrained_a_by_Vegards_law_A": 5.466, "mean_strain_in_plane_percent": -0.62, "strain_along_growth_axis_percent": 0.43, "mean_tensile_stress_in_plane_GPa": -1.1, "mean_bond_lengths_A": {"Si–Si": 2.351, "Si–Sn": 2.512}, "band_gap_eV": {"HSE06": 1.004, "HSE06 with spin–orbit coupling": 0.971}, "HSE06_valleys_above_conduction_edge_eV": {"Δ": [0.0, 0.0, 0.08], "X": [0.11, 0.11, 0.18], "L": [1.07, 1.07, 1.07, 1.07], "Γ": [2.11]}, "splitting_of_top_two_valence_bands_from_its_parents_under_this_strain_eV": 0.039, "small_cells_own_highest_level_above_the_valence_edge_eV": 0.014, "structure_before_relaxing": {"cell_A": [[7.682, 0.0, 0.0], [0.0, 7.682, 0.0], [0.0, 0.0, 10.996]], "symbols": ["Si", "Si", "Si", "Si", "Si", "Si", "Si", "Si", "Si", "Si", "Si", "Si", "Si", "Si", "Si", "Si", "Si", "Si", "Si", "Si", "Si", "Si", "Si", "Si", "Si", "Si", "Si", "Si", "Si", "Sn", "Si", "Si"], "positions_A": [[0.0, 0.0, 0.687], [1.92, 0.0, 2.062], [1.92, 1.92, 3.436], [0.0, 1.92, 4.811], [0.0, 0.0, 6.185], [1.92, 0.0, 7.56], [1.92, 1.92, 8.934], [0.0, 1.92, 10.309], [0.0, 3.841, 0.687], [1.92, 3.841, 2.062], [1.92, 5.762, 3.436], [0.0, 5.762, 4.811], [0.0, 3.841, 6.185], [1.92, 3.841, 7.56], [1.92, 5.762, 8.934], [0.0, 5.762, 10.309], [3.841, 0.0, 0.687], [5.762, 0.0, 2.062], [5.762, 1.92, 3.436], [3.841, 1.92, 4.811], [3.841, 0.0, 6.185], [5.762, 0.0, 7.56], [5.762, 1.92, 8.934], [3.841, 1.92, 10.309], [3.841, 3.841, 0.687], [5.762, 3.841, 2.062], [5.762, 5.762, 3.436], [3.841, 5.762, 4.811], [3.841, 3.841, 6.185], [5.762, 3.841, 7.56], [5.762, 5.762, 8.934], [3.841, 5.762, 10.309]]}, "structure_after_relaxing": {"cell_A": [[7.682, 0.0, 0.0], [0.0, 7.682, 0.0], [0.0, 0.0, 10.979]], "symbols": ["Si", "Si", "Si", "Si", "Si", "Si", "Si", "Si", "Si", "Si", "Si", "Si", "Si", "Si", "Si", "Si", "Si", "Si", "Si", "Si", "Si", "Si", "Si", "Si", "Si", "Si", "Si", "Si", "Si", "Sn", "Si", "Si"], "positions_A": [[0.02, -0.0, 0.713], [1.92, -0.0, 2.059], [1.92, 1.901, 3.404], [0.018, 1.9, 4.775], [0.002, 0.0, 6.18], [1.92, -0.0, 7.548], [1.92, 1.919, 8.916], [0.02, 1.902, 10.321], [0.0, 3.841, 0.688], [1.92, 3.841, 2.058], [1.92, 5.781, 3.404], [0.018, 5.782, 4.775], [0.114, 3.841, 6.075], [1.92, 3.841, 7.541], [1.92, 5.763, 8.916], [0.02, 5.78, 10.321], [3.821, -0.0, 0.713], [5.762, -0.0, 2.06], [5.762, 1.92, 3.429], [3.823, 1.9, 4.775], [3.839, 0.0, 6.18], [5.762, 0.0, 7.556], [5.762, 1.807, 9.022], [3.821, 1.902, 10.321], [3.841, 3.841, 0.688], [5.762, 3.841, 2.059], [5.762, 5.762, 3.429], [3.823, 5.782, 4.775], [3.727, 3.841, 6.075], [5.762, 3.841, 7.548], [5.762, 5.875, 9.022], [3.821, 5.78, 10.321]]}}, "second_layer": {"material": "Si0.875Ge0.125", "cell": "one special quasirandom structure of 32 atoms", "unstrained_a_by_Vegards_law_A": 5.459, "mean_strain_in_plane_percent": -0.49, "strain_along_growth_axis_percent": 0.29, "mean_tensile_stress_in_plane_GPa": -0.7, "mean_bond_lengths_A": {"Ge–Ge": 2.422, "Si–Ge": 2.383, "Si–Si": 2.35}, "band_gap_eV": {"HSE06": 1.05, "HSE06 with spin–orbit coupling": 1.022}, "HSE06_valleys_above_conduction_edge_eV": {"Δ": [0.0, 0.0, 0.07], "X": [0.08, 0.12, 0.16], "L": [0.98, 0.98, 0.99, 0.98], "Γ": [2.13]}, "splitting_of_top_two_valence_bands_from_its_parents_under_this_strain_eV": 0.032, "small_cells_own_highest_level_above_the_valence_edge_eV": -0.001, "structure_before_relaxing": {"cell_A": [[7.682, 0.0, 0.0], [0.0, 7.682, 0.0], [0.0, 0.0, 10.969]], "symbols": ["Si", "Si", "Si", "Si", "Si", "Si", "Si", "Si", "Si", "Si", "Si", "Si", "Si", "Si", "Si", "Si", "Si", "Si", "Si", "Ge", "Si", "Ge", "Si", "Ge", "Si", "Si", "Si", "Si", "Si", "Si", "Ge", "Si"], "positions_A": [[0.0, 0.0, 0.686], [1.92, 0.0, 2.057], [1.92, 1.92, 3.428], [0.0, 1.92, 4.799], [0.0, 0.0, 6.17], [1.92, 0.0, 7.541], [1.92, 1.92, 8.912], [0.0, 1.92, 10.283], [0.0, 3.841, 0.686], [1.92, 3.841, 2.057], [1.92, 5.762, 3.428], [0.0, 5.762, 4.799], [0.0, 3.841, 6.17], [1.92, 3.841, 7.541], [1.92, 5.762, 8.912], [0.0, 5.762, 10.283], [3.841, 0.0, 0.686], [5.762, 0.0, 2.057], [5.762, 1.92, 3.428], [3.841, 1.92, 4.799], [3.841, 0.0, 6.17], [5.762, 0.0, 7.541], [5.762, 1.92, 8.912], [3.841, 1.92, 10.283], [3.841, 3.841, 0.686], [5.762, 3.841, 2.057], [5.762, 5.762, 3.428], [3.841, 5.762, 4.799], [3.841, 3.841, 6.17], [5.762, 3.841, 7.541], [5.762, 5.762, 8.912], [3.841, 5.762, 10.283]]}, "structure_after_relaxing": {"cell_A": [[7.682, 0.0, 0.0], [0.0, 7.682, 0.0], [0.0, 0.0, 10.95]], "symbols": ["Si", "Si", "Si", "Si", "Si", "Si", "Si", "Si", "Si", "Si", "Si", "Si", "Si", "Si", "Si", "Si", "Si", "Si", "Si", "Ge", "Si", "Ge", "Si", "Ge", "Si", "Si", "Si", "Si", "Si", "Si", "Ge", "Si"], "positions_A": [[0.004, 0.0, 0.683], [1.913, -0.003, 2.058], [1.897, 1.924, 3.397], [0.007, 1.924, 4.779], [0.028, -0.001, 6.129], [1.913, -0.007, 7.528], [1.898, 1.921, 8.876], [0.005, 1.925, 10.267], [0.007, 3.842, 0.688], [1.913, 3.845, 2.058], [1.916, 5.758, 3.423], [0.004, 5.758, 4.786], [0.004, 3.841, 6.149], [1.914, 3.848, 7.529], [1.916, 5.761, 8.902], [0.027, 5.759, 10.289], [3.837, -0.019, 0.709], [5.769, -0.007, 2.053], [5.785, 1.92, 3.401], [3.834, 1.923, 4.78], [3.813, -0.021, 6.154], [5.768, 0.017, 7.506], [5.785, 1.944, 8.895], [3.838, 1.925, 10.269], [3.834, 3.861, 0.714], [5.769, 3.849, 2.053], [5.765, 5.762, 3.428], [3.837, 5.757, 4.787], [3.837, 3.86, 6.175], [5.769, 3.824, 7.508], [5.764, 5.736, 8.924], [3.813, 5.759, 10.292]]}}, "superlattice_before_relaxing": {"cell_A": [[7.682, 0.0, 0.0], [0.0, 7.682, 0.0], [0.0, 0.0, 32.893]], "symbols": ["Si", "Si", "Si", "Si", "Si", "Si", "Si", "Si", "Si", "Si", "Si", "Si", "Si", "Si", "Si", "Si", "Si", "Si", "Si", "Si", "Si", "Si", "Si", "Si", "Si", "Si", "Si", "Si", "Si", "Sn", "Si", "Si", "Si", "Si", "Si", "Si", "Si", "Si", "Si", "Si", "Si", "Si", "Si", "Si", "Si", "Si", "Si", "Si", "Si", "Si", "Si", "Si", "Si", "Si", "Si", "Si", "Si", "Si", "Si", "Si", "Si", "Si", "Si", "Si", "Si", "Si", "Si", "Ge", "Si", "Ge", "Si", "Ge", "Si", "Si", "Si", "Si", "Si", "Si", "Ge", "Si", "Si", "Si", "Si", "Si", "Si", "Si", "Si", "Si", "Si", "Si", "Si", "Ge", "Si", "Si", "Si", "Si"], "positions_A": [[0.02, 0.0, 0.713], [1.92, 0.0, 2.059], [1.92, 1.901, 3.404], [0.018, 1.9, 4.775], [0.002, 0.0, 6.18], [1.92, 0.0, 7.548], [1.92, 1.919, 8.916], [0.02, 1.902, 10.321], [0.0, 3.841, 0.688], [1.92, 3.841, 2.058], [1.92, 5.781, 3.404], [0.018, 5.782, 4.775], [0.114, 3.841, 6.075], [1.92, 3.841, 7.541], [1.92, 5.763, 8.916], [0.02, 5.78, 10.321], [3.821, 0.0, 0.713], [5.762, 0.0, 2.06], [5.762, 1.92, 3.429], [3.823, 1.9, 4.775], [3.839, 0.0, 6.18], [5.762, 0.0, 7.556], [5.762, 1.807, 9.022], [3.821, 1.902, 10.321], [3.841, 3.841, 0.688], [5.762, 3.841, 2.059], [5.762, 5.762, 3.429], [3.823, 5.782, 4.775], [3.727, 3.841, 6.075], [5.762, 3.841, 7.548], [5.762, 5.875, 9.022], [3.821, 5.78, 10.321], [0.02, 0.0, 11.692], [1.92, 0.0, 13.038], [1.92, 1.901, 14.383], [0.018, 1.9, 15.755], [0.0, 3.841, 11.667], [1.92, 3.841, 13.037], [1.92, 5.781, 14.383], [0.018, 5.782, 15.755], [3.821, 0.0, 11.692], [5.762, 0.0, 13.039], [5.762, 1.92, 14.409], [3.823, 1.9, 15.755], [3.841, 3.841, 11.667], [5.762, 3.841, 13.038], [5.762, 5.762, 14.409], [3.823, 5.782, 15.755], [0.004, 0.0, 17.151], [1.913, 7.679, 18.527], [1.897, 1.924, 19.865], [0.007, 1.924, 21.248], [0.028, 7.681, 22.597], [1.913, 7.675, 23.997], [1.898, 1.921, 25.345], [0.005, 1.925, 26.736], [0.007, 3.842, 17.157], [1.913, 3.845, 18.527], [1.916, 5.758, 19.892], [0.004, 5.758, 21.255], [0.004, 3.841, 22.618], [1.914, 3.848, 23.998], [1.916, 5.761, 25.371], [0.027, 5.759, 26.758], [3.837, 7.663, 17.178], [5.769, 7.675, 18.521], [5.785, 1.92, 19.87], [3.834, 1.923, 21.249], [3.813, 7.661, 22.623], [5.768, 0.017, 23.975], [5.785, 1.944, 25.364], [3.838, 1.925, 26.738], [3.834, 3.861, 17.183], [5.769, 3.849, 18.522], [5.765, 5.762, 19.897], [3.837, 5.757, 21.256], [3.837, 3.86, 22.644], [5.769, 3.824, 23.977], [5.764, 5.736, 25.392], [3.813, 5.759, 26.76], [0.004, 0.0, 28.101], [1.913, 7.679, 29.476], [1.897, 1.924, 30.815], [0.007, 1.924, 32.198], [0.007, 3.842, 28.106], [1.913, 3.845, 29.476], [1.916, 5.758, 30.841], [0.004, 5.758, 32.204], [3.837, 7.663, 28.127], [5.769, 7.675, 29.471], [5.785, 1.92, 30.82], [3.834, 1.923, 32.198], [3.834, 3.861, 28.133], [5.769, 3.849, 29.471], [5.765, 5.762, 30.846], [3.837, 5.757, 32.206]]}, "superlattice_after_relaxing": {"cell_A": [[7.682, 0.0, 0.0], [0.0, 7.682, 0.0], [0.0, 0.0, 32.893]], "symbols": ["Si", "Si", "Si", "Si", "Si", "Si", "Si", "Si", "Si", "Si", "Si", "Si", "Si", "Si", "Si", "Si", "Si", "Si", "Si", "Si", "Si", "Si", "Si", "Si", "Si", "Si", "Si", "Si", "Si", "Sn", "Si", "Si", "Si", "Si", "Si", "Si", "Si", "Si", "Si", "Si", "Si", "Si", "Si", "Si", "Si", "Si", "Si", "Si", "Si", "Si", "Si", "Si", "Si", "Si", "Si", "Si", "Si", "Si", "Si", "Si", "Si", "Si", "Si", "Si", "Si", "Si", "Si", "Ge", "Si", "Ge", "Si", "Ge", "Si", "Si", "Si", "Si", "Si", "Si", "Ge", "Si", "Si", "Si", "Si", "Si", "Si", "Si", "Si", "Si", "Si", "Si", "Si", "Ge", "Si", "Si", "Si", "Si"], "positions_A": [[-0.017, 0.001, 0.672], [1.916, -0.003, 2.003], [1.921, 1.888, 3.384], [0.023, 1.896, 4.771], [0.003, 0.003, 6.187], [1.921, 0.001, 7.555], [1.921, 1.918, 8.924], [0.025, 1.898, 10.334], [-0.004, 3.84, 0.693], [1.916, 3.845, 2.062], [1.915, 5.795, 3.392], [0.023, 5.787, 4.782], [0.117, 3.839, 6.075], [1.921, 3.841, 7.546], [1.92, 5.764, 8.923], [0.025, 5.784, 10.335], [3.857, -0.025, 0.691], [5.765, -0.004, 2.068], [5.761, 1.919, 3.433], [3.817, 1.896, 4.772], [3.838, 0.0, 6.184], [5.761, 0.001, 7.563], [5.761, 1.804, 9.036], [3.816, 1.898, 10.334], [3.844, 3.867, 0.712], [5.765, 3.846, 2.072], [5.767, 5.763, 3.442], [3.817, 5.787, 4.773], [3.723, 3.841, 6.072], [5.761, 3.841, 7.554], [5.761, 5.879, 9.035], [3.816, 5.785, 10.334], [0.034, 0.001, 11.72], [1.921, 0.001, 13.104], [1.921, 1.934, 14.433], [-0.007, 1.925, 15.783], [0.002, 3.841, 11.674], [1.921, 3.84, 13.045], [1.923, 5.748, 14.429], [-0.008, 5.757, 15.77], [3.807, 0.001, 11.719], [5.761, 0.001, 13.042], [5.761, 1.922, 14.407], [3.848, 1.925, 15.783], [3.839, 3.84, 11.672], [5.761, 3.84, 13.037], [5.759, 5.761, 14.402], [3.849, 5.756, 15.782], [-0.003, -0.007, 17.133], [1.917, 7.675, 18.497], [1.896, 1.925, 19.836], [0.012, 1.924, 21.231], [0.031, 7.679, 22.581], [1.913, 7.675, 23.987], [1.897, 1.92, 25.337], [0.007, 1.924, 26.733], [-0.009, 3.848, 17.139], [1.917, 3.847, 18.489], [1.922, 5.756, 19.867], [0.006, 5.757, 21.232], [0.006, 3.842, 22.603], [1.913, 3.848, 23.988], [1.917, 5.761, 25.365], [0.031, 5.759, 26.757], [3.844, 7.682, 17.141], [5.765, 7.677, 18.506], [5.786, 1.918, 19.861], [3.83, 1.923, 21.231], [3.811, 7.662, 22.61], [5.769, 0.017, 23.964], [5.786, 1.944, 25.359], [3.836, 1.924, 26.736], [3.85, 3.841, 17.147], [5.765, 3.845, 18.515], [5.76, 5.763, 19.881], [3.836, 5.757, 21.243], [3.836, 3.859, 22.632], [5.769, 3.824, 23.967], [5.765, 5.735, 25.389], [3.81, 5.759, 26.76], [0.006, 0.001, 28.102], [1.912, 7.68, 29.486], [1.896, 1.92, 30.84], [-0.01, 1.925, 32.21], [0.013, 3.841, 28.107], [1.912, 3.843, 29.494], [1.914, 5.763, 30.858], [-0.007, 5.758, 32.218], [3.835, 7.663, 28.13], [5.77, 7.674, 29.471], [5.785, 1.926, 30.813], [3.85, 1.925, 32.211], [3.828, 3.861, 28.135], [5.77, 3.849, 29.463], [5.768, 5.757, 30.842], [3.848, 5.757, 32.208]]}, "run_times": ["r²SCAN+rVV10 relaxation of a strained layer in VASP, 2 runs (32 atoms): 632 to 949 s each on 16 vCPUs (Intel Xeon).", "r²SCAN and HSE06 levels of a strained layer in VASP, 2 runs (32 atoms): 376 to 923 s each on 16 vCPUs (AMD EPYC, Intel Xeon).", "r²SCAN levels of a strained layer, without and with spin–orbit coupling, in VASP, 2 runs (32 atoms): 212 to 376 s each on 16 vCPUs (AMD EPYC, Intel Xeon).", "r²SCAN relaxation of the superlattice in VASP (96 atoms): 553 s on 60 vCPUs (AMD EPYC)."]}